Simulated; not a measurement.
{"formula": "TaNbZn2", "space_group": "P4/mmm", "property": "relaxed structure and formation energy", "method": {"name": "r²SCAN", "program": "dft", "known_error": "On alloys and other crystals with few anions or none in our tests, it missed measured formation enthalpies by 0.05 eV per atom and volumes by 1.5% on average. Its competing phases and elements may have used any of our builds. Put on one zero, their energies agreed within 0.13 meV per atom in nine of ten, but about one magnetic run in fifty ended in another state."}, "notes": ["A learned potential took the relaxation's first steps, and DFT finished it. No distortion of lower symmetry was looked for, except any that an order of spins or orbitals brings, so the crystal may be unstable against one.", "The values with spin–orbit coupling rest on a further run, with no atom moved. All the others leave it out.", "The hull is built from a list of measured and predicted phases of these elements, in the same method. Most of those were relaxed by a learned potential and then loosely by DFT, which in a few left the potential's cell as it was.", "In our tests the cohesive energies of 22 transition metals missed by 0.4 eV per atom on average, and a compound carries its elements' errors in proportion.", "The states at the Fermi level are averaged over about 0.1 eV.", "The formation energy is relative to bcc Ta, bcc Nb and hcp Zn.", "Our list of phases has no other structure of this formula, so none was compared."], "structure": {"cell": {"a": 3.997, "c": 3.957}, "sites": [["Ta", "1a", 0, 0, 0], ["Nb", "1c", 0.5, 0.5, 0], ["Zn", "2e", 0, 0.5, 0.5]], "relaxed_in": "r²SCAN", "before_relaxation": {"source": "a calculated one from the Alexandria database", "space_group": "P4/mmm", "cell": {"a": 4.022, "c": 4.003}, "sites": [["Ta", "1a", 0, 0, 0], ["Nb", "1c", 0.5, 0.5, 0], ["Zn", "2e", 0, 0.5, 0.5]]}}, "values": {"formation_energy_eV_per_atom": -0.077, "energy_above_hull_meV_per_atom": 99, "cohesive_energy_eV_per_atom": 4.41, "band_gap_eV": 0.0, "states_at_fermi_level_per_eV_per_atom": 0.41, "unenhanced_sommerfeld_coefficient_mJ_per_K2_per_mol_of_atoms": 0.96, "density_g_per_cm3": 10.63, "volume_Å3_per_atom": 15.8, "magnetic_order": "none", "formation_energy_with_spin_orbit_eV_per_atom": -0.076, "band_gap_with_spin_orbit_eV": 0.0, "states_at_fermi_level_with_spin_orbit_per_eV_per_atom": 0.42, "dimensions_of_bonding": 3, "is_polar": false, "nearest_neighbours_Å": {"Nb–Zn": 2.81, "Ta–Zn": 2.81}, "neighbours": {"Ta": "8 Zn at 2.81 Å and 4 Nb at 2.83 Å [cuboctahedron]", "Nb": "8 Zn at 2.81 Å and 4 Ta at 2.83 Å [cuboctahedron]", "Zn": "4 Ta at 2.81 Å, 4 Nb at 2.81 Å and 4 Zn at 2.83 Å [cuboctahedron]"}, "shortest_distances_of_other_pairs_Å": {"Ta–Ta": 3.96, "Nb–Nb": 3.96}, "lowest_mixture_of_other_formulas": [{"formula": "NbZn2", "space_group": "P6_3/mmc", "share_of_atoms": 0.75, "formation_energy_eV_per_atom": -0.232, "structure_is_from": "the Materials Project"}, {"formula": "Ta", "space_group": "P-42_1m", "share_of_atoms": 0.25, "formation_energy_eV_per_atom": -0.01, "lies_below_the_elements_reference": true, "structure_is_from": "the Materials Project"}], "energy_above_that_mixture_meV_per_atom": 99}, "notes_on_the_results": {"notes": ["No lower state came from starting with parallel or opposed spins."]}, "run_times": {"relaxation_and_ground_state": ["The learned potential PET-MAD, first guess at the structure, which DFT may not use (4 atoms): 13 s on 4 vCPUs (AMD EPYC).", "r²SCAN single point, 13 runs: from 3 s (4 atoms, 588 k-points, light settings) to 18 s (8 atoms, 320 k-points, spin-polarised, light settings) on 4 vCPUs (AMD EPYC), summing to 99 s.", "r²SCAN relaxation (4 atoms, 588 k-points, 5 steps): 9 s on 4 vCPUs (AMD EPYC).", "r²SCAN relaxation (4 atoms, 3,380 k-points, 6 steps): 10 s on 16 vCPUs (AMD EPYC).", "r²SCAN single point with band energies (4 atoms, 686 k-points, bands at 307 k-points): 6 s on 4 vCPUs (AMD EPYC).", "r²SCAN single point with density of states (4 atoms, 2,000 k-points): 13 s on 4 vCPUs (AMD EPYC).", "r²SCAN+SOC single point with density of states (4 atoms, 2,000 k-points): 14 s on 16 vCPUs (AMD EPYC).", "Together these used 16 vCPU-minutes."]}}